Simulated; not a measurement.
{"formula": "LiCuInF6", "space_group": "P4_2nm", "property": "orbital make-up of the electronic states", "method": {"name": "r²SCAN+U (U = 3 eV on Cu), with Löwdin's projections of the states", "program": "our DFT code", "known_error": "In our tests on eleven compounds of Cr to Ni, VASP's U, which acts on other orbitals than our DFT code's, gave the d states 1 to 9 points more of the valence edge, in one made the lowest empty state another band's, and moved the d states' centre up by up to 0.4 eV and the anion's p down by up to 0.6 in the five where those were compared, while another choice of orbitals often changes a share by 10 to 60% of itself."}, "notes": ["Our DFT code projects the states on free atoms' orbitals, made orthogonal by Löwdin's method, and our own script averages over energy, so counts and shares are approximate.", "A shell's centre is the mean energy of the middle 80% of its filled states, over all its element's atoms, and its marks are the means around their 10% and 90% points. Its count includes its share of the bonds, so a formally empty shell has one too.", "What a shell has below the lowest energy that is counted, as in the 2s bands of N, O and F, is left out, so its count can be short.", "Energies are from the valence-band top, and states are counted down to −12 eV, or −17 for In 5s. A shell may have gaps between its marks, so its centre is a mean and needn't be a level. Weight in a distant band can pull a mark far out, and the centre too.", "The U lowers the filled states of the shell that it acts on and raises the empty ones, so these figures depend on its size.", "The shares of the highest filled and the lowest empty state are means over any states that are degenerate with them. Those within 0.3 eV can differ, since a flatter band nearby can outweigh that state.", "The rest of the states lies in shells that aren't named, such as most elements' outer s, or in no orbital, as between the atoms. Most metals' empty p shells aren't projected on, so their neighbours' counts and shares take in part of that weight.", "These states are calculated without spin–orbit coupling, which would split In 5p.", "The remaining notes are on the crystal's structure and ground state.", "In our tests on five chlorides and bromides, the gap in r²SCAN with a U was up to 1.5 eV too narrow. We have tested no fluoride, whose gap may be several eV too narrow.", "r²SCAN+U can choose the wrong magnetic order, or give one to a crystal that really has none."], "caution": "The crystal's structure or ground state is in some doubt; see the notes after the results.", "values": {"filled_shells": {"Cu 3d": {"electrons_per_atom": 9.1, "centre_eV": -2.9, "lower_mark_eV": -5.0, "upper_mark_eV": -0.7}, "In 5s": {"electrons_per_atom": 0.4, "centre_eV": -5.43, "lower_mark_eV": -6.2, "upper_mark_eV": -3.5}, "In 5p": {"electrons_per_atom": 0.5, "centre_eV": -3.84, "lower_mark_eV": -5.0, "upper_mark_eV": -2.3}, "F 2p": {"electrons_per_atom": 5.6, "centre_eV": -2.84, "lower_mark_eV": -4.8, "upper_mark_eV": -1.6}}, "shares_within_0.3_eV_of_the_valence_band_top_percent": {"Cu 3d": 56, "F 2p": 41, "the rest": 2}, "shares_within_0.3_eV_of_the_conduction_band_bottom_percent": {"Cu 3d": 81, "F 2p": 15, "In 5s": 1, "the rest": 3}, "shares_of_the_highest_filled_state_percent": {"Cu 3d": 56, "F 2p": 42, "the rest": 2}, "shares_of_the_lowest_empty_state_percent": {"Cu 3d": 81, "F 2p": 14, "In 5s": 2, "the rest": 3}}, "structure": {"cell": {"a": 4.686, "c": 9.632}, "sites": [["Li", "2a", 0, 0, 0], ["Cu", "2a", 0, 0, 0.3285], ["In", "2a", 0, 0, 0.6601], ["F", "4c", 0.1917, 0.1917, 0.1598], ["F", "4c", 0.2025, 0.2025, 0.4941], ["F", "4c", 0.2095, 0.2095, 0.8266]], "relaxed_in": "r²SCAN+U (U = 3 eV on Cu)", "starting_structure": "a calculated one from the Alexandria database"}, "ground_state": {"method": "r²SCAN+U", "program": "our DFT code", "energy_above_hull_meV_per_atom": 20, "magnetic_order": "antiferromagnetic"}, "notes_on_the_results": {"notes": ["The remaining notes are on the crystal's structure and ground state.", "The electrons with a U may settle in several states, and this is the lowest that a search found in this cell."]}, "run_times": {"this_property": ["Our DFT code, r²SCAN+U single point with density of states (36 atoms, 54 k-points, 432-point k-mesh for the density of states, spin-polarised): 10 min on 16 vCPUs (Intel Xeon)."]}}